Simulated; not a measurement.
{"formula": "Cs2CeCl8", "space_group": "C2/m", "property": "effective masses", "method": {"name": "r²SCAN+rVV10 without spin–orbit coupling or phonons, as the bare bands' conductivity masses, averaged over each edge's carriers at 300 K", "program": "The DFT code and BoltzTraP2 26.3.1"}, "notes": ["A carrier's mass is the harmonic mean over directions.", "The distance to the next band is the least at one k-point, among the states within 0.1 eV of the edge.", "A density-of-states mass gives the effective density of states at 300 K, and can lie under the conductivity mass where a band isn't parabolic.", "Values are capped at 50 mₑ. A heavier mass is only rough, and the interpolation's noise can make it far too light.", "Coordinates of k are in the reciprocal axes of the conventional cell.", "The remaining notes are on the crystal's structure and ground state.", "The gap of a halide in r²SCAN+rVV10 is typically 25 to 35% too narrow, by our tests."], "caution": "Some of these results are doubtful; see the notes after them.", "values": {"electron_mass_mₑ": "over 50", "electron_masses_by_direction_mₑ": {"at 9° from the normal to the bc plane": "over 50", "along b": "over 50", "at 9° from c": "over 50"}, "electron_density_of_states_mass_mₑ": 35, "effective_density_of_conduction_states_at_300_K_per_cm3": 5.2e+21, "conduction_bottom_at": "zone-boundary point k = (1, 0, 0)", "distance_to_the_next_conduction_band_eV": 0.15, "hole_mass_mₑ": 8.0, "hole_masses_by_direction_mₑ": {"at 14° from the normal to the bc plane": 4.0, "along b": 14, "at 14° from c": 18}, "hole_density_of_states_mass_mₑ": 14, "effective_density_of_valence_states_at_300_K_per_cm3": 1.3e+21, "valence_top_at": "near k = (0.34, 0.21, −0.35)", "distance_to_the_next_valence_band_eV": 0.0}, "structure": {"cell": {"a": 13.066, "b": 7.225, "c": 8.792, "beta": 114.19}, "sites": [["Cs", "4i", 0.2674, 0, 0.7401], ["Ce", "2a", 0, 0, 0], ["Cl", "4i", 0.1711, 0, 0.3016], ["Cl", "4i", 0.4148, 0, 0.4555], ["Cl", "8j", 0.0931, 0.2539, 0.8905]], "relaxed_in": "r²SCAN+rVV10", "starting_structure": "a calculated one from the Alexandria database"}, "ground_state": {"method": "r²SCAN+rVV10", "program": "dft", "energy_above_hull_meV_per_atom": 45, "magnetic_order": "none"}, "notes_on_the_results": {"notes": ["The conduction band comes within 0.02 eV of its bottom at a point near k = (0.11, 0.33, −0.08) too.", "Electrons, whose edge lies at the zone-boundary point k = (1, 0, 0): 16000 mₑ at 9° from the normal to the bc plane, 41000 along b and over 100000 at 9° from c, with a harmonic mean of 32000. Their band comes within 0.02 eV of that edge at a point near k = (0.11, 0.33, −0.08), where the gap counts as direct. Their density-of-states mass, with all bands and valleys, is 34.9 mₑ. At the edge's own wavevector, the next band lies 0.16 eV higher. Among the states within 0.1 eV of the edge, that vertical distance falls to about 0.15 eV.", "The valence band comes within 0.02 eV of its top at a point near k = (0.11, 0.33, −0.08) too.", "HSE06 puts the valence top at zone-boundary point k = (1, 0, 0), so the holes' masses may differ from these.", "The gap of these bands, 1.77 eV, is well under HSE06's with spin–orbit coupling, 3.10, so their edges may be other states than the real ones, or have other shapes.", "The conduction band may be cerium's 4f, which r²SCAN misplaces."], "on_the_method": {"known_error": "We have no test on bands as narrow as its electrons' and holes', whose masses depend strongly on the functional, and whose real carriers often hop as small polarons."}}, "run_times": {"this_property": ["r²SCAN+rVV10 single point with band energies, 5 runs (11 atoms, 30 k-points): from 8 s (bands at 103 k-points) to 24 s (bands at 320 k-points) on 16 vCPUs, summing to 84 s.", "r²SCAN+rVV10 single point with band energies (11 atoms, 30 k-points, bands at 2 k-points): 13 s on 4 vCPUs (Intel Xeon).", "BoltzTraP2, band interpolation and Boltzmann transport (11 atoms, 13 bands, 403 irreducible k-points): 9 s on 4 vCPUs (AMD EPYC).", "Together these used 24 vCPU-minutes."]}}